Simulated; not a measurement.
{"formula": "Y2Pt4Ga3Al", "space_group": "P-4m2", "property": "orbital make-up of the electronic states", "method": {"name": "r²SCAN, with Löwdin's projections of the states", "program": "our DFT code", "known_error": "In our tests on 61 crystals, our DFT code and VASP agreed within 0.05 eV on a centre and 1 point on a share nine times in ten, but another choice of orbitals often changes a share by 10 to 60% of itself, and typically moves a centre by 0.1 eV, or by 0.3 for an early metal's d and 0.7 for a metal's p."}, "notes": ["Our DFT code projects the states on free atoms' orbitals, made orthogonal by Löwdin's method, and our own script averages over energy, so counts and shares are approximate.", "A shell's centre is the mean energy of the middle 80% of its filled states, over all its element's atoms, and its marks are the means around their 10% and 90% points. Its count includes its share of the bonds, so a formally empty shell has one too.", "Energies are from the Fermi level, and states are counted down to −12 eV, or −17 for Y 4d, Ga 4s, Ga 4p and Al 3p. A shell may have gaps between its marks, so its centre is a mean and needn't be a level. Weight in a distant band can pull a mark far out, and the centre too.", "Densities of states are of both spins, and are converged to about 5%, except beside narrow peaks and in dips. Those at the Fermi level are averaged over about 0.1 eV, so beside a steep edge they take in its tail.", "The rest of the states lies in shells that aren't named, such as most elements' outer s, or in no orbital, as between the atoms. Most metals' empty p shells aren't projected on, so their neighbours' counts and shares take in part of that weight.", "The d shell of Y is wide enough to take in part of the neighbours' states, so its weight in the filled states and at the Fermi level can be too high.", "These states are calculated without spin–orbit coupling, which would split Pt 5d."], "values": {"filled_shells": {"Y 4d": {"electrons_per_atom": 1.9, "centre_eV": -2.8, "lower_mark_eV": -7.0, "upper_mark_eV": -0.3}, "Pt 5d": {"electrons_per_atom": 9.0, "centre_eV": -3.89, "lower_mark_eV": -5.6, "upper_mark_eV": -2.2}, "Ga 4s": {"electrons_per_atom": 1.2, "centre_eV": -7.26, "lower_mark_eV": -9.5, "upper_mark_eV": -1.8}, "Ga 4p": {"electrons_per_atom": 2.3, "centre_eV": -3.62, "lower_mark_eV": -6.8, "upper_mark_eV": -0.5}, "Al 3p": {"electrons_per_atom": 2.1, "centre_eV": -3.79, "lower_mark_eV": -8.3, "upper_mark_eV": -0.4}}, "states_at_the_fermi_level_per_eV_per_atom": 0.55, "mean_states_per_eV_per_atom_in_ranges_from_the_fermi_level": {"−1.5 to 0 eV": 0.43, "−0.3 to 0 eV": 0.49, "0 to 0.3 eV": 0.44, "0 to 1.5 eV": 0.44}, "shares_at_the_fermi_level_percent": {"Y 4d": 31, "Ga 4p": 27, "Pt 5d": 19, "Al 3p": 13, "Ga 4s": 2, "the rest": 7}, "states_at_the_fermi_level_per_eV_per_atom_of_its_element": {"Y 4d": 0.87, "Pt 5d": 0.26, "Ga 4s": 0.035, "Ga 4p": 0.51, "Al 3p": 0.72}}, "structure": {"cell": {"a": 4.105, "c": 10.81}, "sites": [["Y", "2g", 0, 0.5, 0.2516], ["Pt", "1a", 0, 0, 0], ["Pt", "1b", 0.5, 0.5, 0], ["Pt", "2g", 0, 0.5, 0.6379], ["Ga", "1c", 0.5, 0.5, 0.5], ["Ga", "2g", 0, 0.5, 0.865], ["Al", "1d", 0, 0, 0.5]], "relaxed_in": "r²SCAN", "starting_structure": "a calculated one from the Alexandria database"}, "ground_state": {"method": "r²SCAN", "program": "our DFT code", "energy_above_hull_meV_per_atom": 28, "magnetic_order": "none"}, "notes_on_the_results": {"notes": ["Within 1.5 eV of the Fermi level the density of states, per eV and atom and averaged over about 0.1 eV, is highest (0.57) at +0.50 eV. It stays above half of that from −1.68 to +1.33 eV, which reaches beyond those 1.5 eV. Within 1.5 eV of the Fermi level it is lowest (0.28) at +1.40 eV."]}, "run_times": {"this_property": ["Our DFT code, r²SCAN single point with density of states (10 atoms, 324 k-points, 1,536-point k-mesh for the density of states): 31 s on 16 vCPUs (AMD EPYC)."]}}